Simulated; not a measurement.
{"formula": "CeTe2Br2", "space_group": "C2/m", "property": "electric field gradients and quadrupole couplings", "method": {"name": "r²SCAN+rVV10", "program": "dft", "known_error": "In our tests on 74 crystals, none a known magnet or with a U, 83 quadrupole couplings lay typically 10% from the measured ones, but small ones can be far off, and in four salts with nearly degenerate d orbitals Fe's Mössbauer splittings were mostly 1.6 to 3 times too large."}, "notes": ["The gradients are for atoms at rest. Vzz is the tensor's principal value of largest size. A coupling is the size of eQVzz/h, for the isotope's tabulated quadrupole moment Q (Stone, IAEA, INDC(NDS)-0833, 2021). A site's number counts its element's sites in the structure's order.", "Spin–orbit coupling is left out, which can move the gradients at and beside Ce and Te. In our tests it moved some heavy elements' by next to nothing, and Bi's in Bi₂Se₃ by over half.", "The gradients are those of the magnetic state, whose order, uneven filling of the orbitals or slight distortion can give a site a gradient or an asymmetry that the structure's symmetry forbids. Where it makes a site's atoms differ, the largest is given. An NQR line leaves out the hyperfine field of that order, which would split it.", "The remaining notes are on the crystal's structure and ground state.", "r²SCAN leaves the 4f electron of trivalent Ce at the Fermi level, which can make an insulator a metal. A partly filled 4f shell has several states in r²SCAN, and a calculation can end in one that is up to 0.1 eV per atom above the lowest.", "Beside the open 4f shell of trivalent Ce, Eu or Yb, the gap in r²SCAN+rVV10 usually opens at the 4f levels, and was 4 to 8 times too narrow in our tests on five oxides.", "r²SCAN+rVV10 can choose the wrong magnetic order, or give one to a crystal that really has none."], "caution": "Some of these results are doubtful; see the notes after them.", "values": {"sites": {"Ce": {"Vzz_1e21_V_per_m2": null}, "Te1": {"Vzz_1e21_V_per_m2": 58.9, "asymmetry": 0.75}, "Te2": {"Vzz_1e21_V_per_m2": 60.0, "asymmetry": 0.76}, "Br": {"Vzz_1e21_V_per_m2": 7.56, "asymmetry": 0.93, "Vzz_axis": "at 47° to its shortest bond (to Ce)", "isotope": "79Br", "quadrupole_coupling_size_MHz": 56.5, "highest_NQR_line_MHz": 32.0}}}, "structure": {"cell": {"a": 7.276, "b": 14.57, "c": 7.315, "beta": 115.4}, "sites": [["Ce", "4g", 0, 0.1576, 0], ["Te", "4i", 0.1392, 0, 0.3515], ["Te", "4i", 0.3519, 0, 0.1304], ["Br", "8j", 0.2871, 0.2901, 0.2528]], "relaxed_in": "r²SCAN+rVV10", "starting_structure": "a calculated one from the Alexandria database"}, "ground_state": {"method": "r²SCAN+rVV10", "program": "dft", "energy_above_hull_meV_per_atom": 116, "magnetic_order": "antiferromagnetic", "kind_of_order_is_decided_in_this_method": false}, "notes_on_the_results": {"notes": ["In 10²¹ V/m², Vzz comes out as −2.77 (asymmetry 0.82) at Ce. That isn't given as a value, since the f shell may be partly filled, and this calculation can't be relied on for which of its orbitals are filled.", "By Löwdin's projections, Br's p orbital along the axis of Vzz holds 1.72 electrons, and the two across it 1.81 each on average. These counts move charge from anions to cations, so they compare only between sites with like neighbours, and to about 0.03 electron. In our tests an imbalance of under 0.2 electron followed the gradient poorly.", "Where the asymmetry is near 1, Vzz's sign and axis say little.", "The remaining notes are on the crystal's structure and ground state.", "The crystal's relaxation moved far from the starting structure.", "The magnetic order is undecided, since the states that were compared may fill their orbitals differently."]}, "run_times": {"this_property": ["r²SCAN+rVV10 single point with electric field gradients, with its SCF unconverged, 3 runs (20 atoms, 160 k-points, spin-polarised): 13 to 30 min each on 16 vCPUs (Intel Xeon), summing to 55 min.", "r²SCAN+rVV10 single point with electric field gradients, 2 runs (20 atoms, 160 k-points, spin-polarised): 12 to 14 min each on 32 vCPUs (Intel Xeon).", "r²SCAN+rVV10 single point, with its SCF unconverged (20 atoms, 160 k-points, spin-polarised): 12 min on 16 vCPUs (Intel Xeon).", "r²SCAN+rVV10 single point (20 atoms, 160 k-points, spin-polarised): 13 min on 32 vCPUs (Intel Xeon).", "Together these used 39 vCPU-hours."]}}